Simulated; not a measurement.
{"formula": "LaMnAl11", "space_group": "C2/m", "property": "relaxed structure and formation energy", "method": {"name": "r²SCAN", "program": "dft", "known_error": "On magnetic metals in our tests, it missed measured formation enthalpies by 0.08 eV per atom and volumes by 2% on average. Its competing phases and elements may have used one too. Put on one zero, their energies agreed within 0.13 meV per atom in nine of ten, but about one magnetic run in fifty ended in another state."}, "notes": ["A learned potential took the relaxation's first steps, and DFT finished it. No distortion of lower symmetry was looked for, except any that an order of spins or orbitals brings, so the crystal may be unstable against one.", "The hull is built from a list of measured and predicted phases of these elements, in the same method. Most of those were relaxed by a learned potential and then loosely by DFT, which in a few left the potential's cell as it was.", "In our tests the cohesive energies of 22 transition metals missed by 0.4 eV per atom on average, and a compound carries its elements' errors in proportion.", "The states at the Fermi level are averaged over about 0.1 eV.", "A label such as Al1 counts that element's sites, in the structure's order.", "The formation energy is relative to double hcp La, antiferromagnetic δ-Mn (lower in r²SCAN than its usual form) and fcc Al.", "Our list of phases has no other structure of this formula, so none was compared.", "r²SCAN can give a metal moments that are too large, or that the real one lacks, and can choose the wrong order."], "structure": {"cell": {"a": 5.222, "b": 12.814, "c": 7.14, "beta": 110.58}, "sites": [["La", "2a", 0, 0, 0], ["Mn", "2d", 0, 0.5, 0.5], ["Al", "2c", 0, 0, 0.5], ["Al", "4e", 0.25, 0.25, 0], ["Al", "8j", 0.1091, 0.3897, 0.2311], ["Al", "8j", 0.1916, 0.1741, 0.361]], "relaxed_in": "r²SCAN", "before_relaxation": {"source": "a calculated one from the Alexandria database", "space_group": "C2/m", "cell": {"a": 5.222, "b": 12.702, "c": 7.207, "beta": 110.24}, "sites": [["La", "2a", 0, 0, 0], ["Mn", "2d", 0, 0.5, 0.5], ["Al", "2c", 0, 0, 0.5], ["Al", "4e", 0.25, 0.25, 0], ["Al", "8j", 0.1092, 0.3911, 0.233], ["Al", "8j", 0.1972, 0.1721, 0.3635]]}}, "values": {"formation_energy_eV_per_atom": -0.206, "energy_above_hull_meV_per_atom": 16, "cohesive_energy_eV_per_atom": 3.8, "band_gap_eV": 0.0, "states_at_fermi_level_per_eV_per_atom": 0.41, "unenhanced_sommerfeld_coefficient_mJ_per_K2_per_mol_of_atoms": 0.96, "density_g_per_cm3": 3.64, "volume_Å3_per_atom": 17.2, "magnetic_order": "antiferromagnetic", "kind_of_order_is_decided_in_this_method": true, "net_moment_μB_per_formula_unit": 0.0, "dimensions_of_bonding": 3, "is_polar": false, "nearest_neighbours_Å": {"Mn–Al": 2.6, "Al–Al": 2.61, "La–Al": 3.29}, "neighbours": {"La": "18 Al at 3.29 to 3.57 Å and 2 Mn at 3.61 Å", "Mn": "10 Al (4 at 2.60, 2 at 2.61 and 4 at 2.73 Å) and 2 La at 3.61 Å [icosahedron]", "Al1": "2 Mn at 2.61 Å, 8 Al (4 at 2.66 and 4 at 2.77 Å) and 2 La at 3.57 Å [icosahedron]", "Al2": "10 Al at 2.61 to 2.95 Å and 2 La at 3.46 Å [icosahedron]", "Al3": "1 Mn at 2.60 Å, 9 Al at 2.66 to 3.09 Å and 2 La at 3.34 and 3.35 Å [distorted icosahedron]", "Al4": "12 Al at 2.69 to 3.28 Å, 1 Mn at 2.73 Å and 1 La at 3.29 Å"}, "lowest_mixture_of_other_formulas": [{"formula": "LaMn2Al10", "space_group": "Cmcm", "share_of_atoms": 0.5, "formation_energy_eV_per_atom": -0.294, "structure_is_by_analogy": true}, {"formula": "Al", "share_of_atoms": 0.321}, {"formula": "La3Al11", "space_group": "Immm", "share_of_atoms": 0.179, "formation_energy_eV_per_atom": -0.414, "structure_is_from": "the Materials Project"}], "energy_above_that_mixture_meV_per_atom": 16}, "notes_on_the_results": {"notes": ["The relaxed crystal is itself among the listed phases, one from Alexandria."]}, "run_times": {"relaxation_and_ground_state": ["The learned potential PET-OMat, first guess at the structure, which DFT may not use (13 atoms): 15 s on 4 vCPUs (AMD EPYC).", "r²SCAN single point (13 atoms, 48 k-points, spin-polarised): 14 s on 4 vCPUs (AMD EPYC).", "r²SCAN single point, 12 runs: from 8 s (13 atoms, 240 k-points, light settings) to 19 s (26 atoms, 120 k-points, spin-polarised, light settings) on 16 vCPUs (AMD EPYC), summing to 2.7 min.", "r²SCAN relaxation, 4 runs (spin-polarised): from 18 s (13 atoms, 192 k-points, 5 steps) to 29 s (26 atoms, 192 k-points, 4 steps) on 16 vCPUs (AMD EPYC), summing to 90 s.", "r²SCAN single point with band energies (26 atoms, 192 k-points, bands at 166 k-points, spin-polarised): 44 s on 16 vCPUs (AMD EPYC).", "Together these used 81 vCPU-minutes."]}}